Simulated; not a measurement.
{"formula": "C10H8Br4CdN2", "space_group": "P2_1/c", "property": "surface energy and band edges", "of": {"face": "(1 1 -2)", "terminations": ["HBr (out of HBr2), with N at 0.13 Å beneath it as cut", "Br (out of HBr2), with Cd at 0.66 Å, HBr2 at 1.34 Å and N at 1.48 Å beneath it as cut"]}, "method": {"name": "r²SCAN+rVV10 on a slab, with HSE06 for the band edges that are marked so", "program": "dft", "known_error": "In our tests on ten faces, ionisation energies were on average 0.4 eV off in HSE06 and 0.8 in r²SCAN, and up to 1.1 and 1.7 too low (MgO), and seven faces' affinities 0.3 and 0.4 eV off on average, and up to 0.9 and 1.2; the surface energy is untested."}, "notes": ["Layers, chains or molecules can stay where the learned potential left them, with forces under the limit, so the outer atoms' moves are unsure.", "The cut shares one plane's atoms unevenly between the two sides, and a face that ends in a whole plane can have very different values.", "The cut breaks 1.9 Cd–Br (2.77 Å) and 0.5 N–Cd (2.39 Å) bonds per nm², besides 0.9 H–Br (2.69 to 2.70 Å) contacts, for the two new faces together.", "The slab's two sides differ, so its energy and stress are their means, and any pair of numbers is in the order of the terminations.", "The slab is bare and stoichiometric. A learned potential (PET-OMat) chose its cut and starting positions, from which r²SCAN+rVV10 relaxed it, with its middle held. A reconstruction may have been missed.", "The remaining notes are on the crystal's structure and ground state.", "The gap in r²SCAN+rVV10 is typically 20 to 30% too narrow, by our tests."], "structure": {"cell": {"a": 3.908, "b": 14.681, "c": 11.835, "beta": 89.52}, "sites": [["N", "4e", 0.0057, 0.1578, 0.9517], ["H", "4e", -0.0077, 0.0868, 0.3708], ["H", "4e", 0.243, 0.7045, 0.2589], ["H", "4e", 0.2232, 0.632, 0.7011], ["H", "4e", 0.2356, 0.1958, 0.1011], ["Cd", "2a", 0, 0, 0], ["C", "4e", -0.0036, 0.1583, 0.3933], ["C", "4e", 0.1326, 0.7241, 0.1789], ["C", "4e", 0.1231, 0.685, 0.6471], ["C", "4e", 0.1308, 0.2205, 0.0223], ["C", "4e", 0.1296, 0.1876, 0.4953], ["Br", "4e", 0.3066, 0.1034, 0.6008], ["Br", "4e", 0.501, 0.5329, 0.3378]], "relaxed_in": "r²SCAN+rVV10", "starting_structure": "a measured one from the Crystallography Open Database", "slab": {"atoms": 300, "thickness_A": 19.0, "surface_cell": {"a": 14.24, "b": 15.19, "gamma": 98.2}}}, "values": {"mean_surface_energy_J_per_m2": 0.2, "ionisation_energy_eV": [6.54, 6.78], "electron_affinity_eV": [3.13, 3.38], "ionisation_energy_hse06_eV": [6.98, 7.23], "electron_affinity_hse06_eV": [2.71, 2.96], "mean_tensile_surface_stress_averaged_over_directions_N_per_m": 0.1, "outer_atoms_move_out_from_slab_middle_A": [{"Br": 0.1, "H": 0.07}, {"Br": 0.2}]}, "ground_state": {"method": "r²SCAN+rVV10", "program": "dft", "energy_above_hull_meV_per_atom": 299, "magnetic_order": "none"}, "notes_on_the_results": {"notes": ["Another cut of this face gives 0.2 J/m², as the mean of its two sides."]}, "run_times": {"this_property": ["The learned potential PET-OMat, first guess at the structure, which DFT may not use (50 atoms): 37 s on 4 vCPUs (AMD EPYC).", "The learned potential PET-OMat, screening and relaxations of candidate slabs, 4 runs: from 3.4 min (at most 128 atoms, 1 face) to 21 min (at most 200 atoms, 9 faces) on 16 vCPUs, summing to 34 min.", "r²SCAN+rVV10 single point, 17 runs: from 17 s (50 atoms, 4 k-points, cell with vacuum) to 6.0 min (300 atoms, 4 k-points, cell with vacuum) on 16 vCPUs (Intel Xeon), summing to 31 min.", "r²SCAN+rVV10 relaxation in a fixed cell, 8 runs (cell with vacuum): from 58 s (50 atoms, 10 k-points, 7 steps) to 19 min (300 atoms, 4 k-points, 11 steps) on 16 vCPUs, summing to 58 min.", "r²SCAN+rVV10 single point with band energies, 6 runs: from 5 s (50 atoms, 12 k-points, bands at 1 k-point) to 9.2 min (300 atoms, 4 k-points, bands at 14 k-points, cell with vacuum) on 16 vCPUs, summing to 19 min.", "HSE06 single point with band energies (50 atoms, 10 k-points, bands at 3 k-points): 38 s on 32 vCPUs (Intel Xeon).", "HSE06 single point, 4 runs (cell with vacuum): from 65 s (50 atoms, 4 k-points) to 6.7 min (200 atoms, 1 k-point) on 16 vCPUs (Intel Xeon), summing to 14 min.", "Together these used 42 vCPU-hours.", "These runs were for 4 cuts of its faces together."]}}